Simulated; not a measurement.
{"formula": "CoFeRhS4", "space_group": "P4_122", "property": "band gap", "method": {"name": "HSE06, without phonons or spin–orbit coupling", "program": "dft", "known_error": "In our tests on 44 magnetic insulators of 3d metals, HSE06 missed the measured gap, mostly an edge of absorption, by 0.7 eV on average, and was usually too wide."}, "notes": ["The least direct gap is taken within one spin.", "HSE06 can open a false gap in a magnetic chalcogenide, pnictide or intermetallic compound of V, Cr, Fe, Co or Ni that is really a metal, or make a real gap far too wide: in one of our tests three times the measured one.", "The remaining notes are on the crystal's structure and ground state.", "r²SCAN can give a metal moments that are too large, or that the real one lacks, and can choose the wrong order."], "caution": "The crystal's structure or ground state is in some doubt; see the notes after the results.", "values": {"band_gap_eV": 1.09, "gap_type": "between opposite spins", "valence_top_at": "Γ", "conduction_bottom_at": "Γ", "least_direct_gap_eV": 1.14, "least_direct_gap_at": "Γ"}, "structure": {"cell": {"a": 6.972, "c": 9.785}, "sites": [["Co", "4c", 0.2575, 0.2575, 0.375], ["Fe", "4a", 0, 0.242, 0], ["Rh", "4b", 0.5, 0.2454, 0], ["S", "8d", 0.0065, 0.2539, 0.7525], ["S", "8d", 0.2537, 0.4798, -0.0076]], "relaxed_in": "r²SCAN", "starting_structure": "a calculated one from the Open Quantum Materials Database"}, "ground_state": {"method": "r²SCAN", "program": "dft", "energy_above_hull_meV_per_atom": 30, "band_gap_eV": 0.0, "magnetic_order": "ferrimagnetic"}, "notes_on_the_results": {"notes": ["The valence top is in the minority spin, and the conduction bottom in the other.", "The structure was relaxed as a metal's, since r²SCAN leaves it no gap.", "The remaining notes are on the crystal's structure and ground state.", "The ground state's bands, in r²SCAN, touch or overlap only slightly, and that functional can close a real gap."]}, "run_times": {"this_property": ["HSE06 single point with band energies (28 atoms, 32 k-points, bands at 4 k-points, spin-polarised): 5.7 min on 32 vCPUs (Intel Xeon)."]}}